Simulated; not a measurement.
{"formula": "CaSi2", "space_group": "I4_1/amd", "property": "surface energy and work function", "of": {"face": "(0 0 1)", "termination": "half a plane of Ca, with Si at 1.15 Å beneath it as cut"}, "method": {"name": "r²SCAN on a slab", "program": "dft", "known_error": "In our r²SCAN tests, work functions were 0.2 eV too low on average and up to 0.7 (37 faces of 16 crystals), and five elements' mean surface energies within 21% of measurement; compounds' are untested."}, "notes": ["The surface stress is rough: in our test on one face of a metal, it went from 0.8 to 1.9 N/m with the mesh and the thickness.", "The cut leaves half of one plane on each side, and a face that ends in a whole plane can have very different values.", "The cut breaks 33.0 Ca–Si (3.09 to 3.22 Å) and 5.5 Si–Si (2.29 Å) bonds per nm², for the two new faces together.", "The slab is bare and stoichiometric. A learned potential (PET-OMat) chose its cut and starting positions, from which r²SCAN relaxed it. A reconstruction may have been missed, and no other thickness was tried.", "The remaining notes are on the crystal's structure and ground state.", "A real form can lie above another if it is made at high pressure or temperature. DFT can also misrank two forms, as r²SCAN puts rutile above anatase, and hcp Co above bcc."], "values": {"surface_energy_J_per_m2": 1.06, "work_function_eV": 2.99, "tensile_surface_stress_averaged_over_directions_N_per_m": 3.2, "outer_atoms_move_out_from_slab_middle_A": {"Ca": -0.14}}, "structure": {"origin_choice": 2, "cell": {"a": 4.261, "c": 13.516}, "sites": [["Ca", "4a", 0, 0.75, 0.125], ["Si", "8e", 0, 0.25, 0.2902]], "relaxed_in": "r²SCAN", "starting_structure": "a calculated one from the Materials Project", "slab": {"atoms": 24, "thickness_A": 13.5, "surface_cell": {"a": 6.03, "b": 6.03, "gamma": 90.0}}}, "ground_state": {"method": "r²SCAN", "program": "dft", "energy_above_hull_meV_per_atom": 24, "magnetic_order": "none"}, "notes_on_the_results": {"notes": ["Another cut of this face gives 1.1 J/m², as the mean of its two sides.", "Another cut of this face gives 1.09 J/m², as the mean of its two sides.", "The remaining notes are on the crystal's structure and ground state.", "The crystal lies 24 meV per atom above another structure of this formula, one from the Materials Project in space group R-3m."]}, "run_times": {"this_property": ["The learned potential PET-OMat, first guess at the structure, which DFT may not use (6 atoms): 9 s on 4 vCPUs (AMD EPYC).", "The learned potential PET-OMat, screening and relaxations of candidate slabs, 3 runs (at most 112 atoms): from 30 s (1 face) to 2.4 min (12 faces) on 16 vCPUs (AMD EPYC), summing to 3.5 min.", "r²SCAN relaxation in a fixed cell, 5 runs (cell with vacuum): from 18 s (24 atoms, 36 k-points, 4 steps) to 32 s (24 atoms, 45 k-points, 6 steps) on 16 vCPUs (AMD EPYC), summing to 2.1 min.", "r²SCAN single point, 7 runs: from 14 s (12 atoms, 810 k-points) to 46 s (24 atoms, 104 k-points, cell with vacuum) on 16 vCPUs (AMD EPYC), summing to 3.1 min.", "r²SCAN single point, 2 runs (6 atoms): 49 s (1,728 k-points) and 54 s (1,664 k-points) on 4 vCPUs (AMD EPYC).", "Together these used 2.5 vCPU-hours.", "These runs were for 5 cuts of its faces together."]}}